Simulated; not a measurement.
{"material": "amorphous Ti₀.₇Ta₀.₃O₂.₁₅ on GaN", "family": "amorphous insulators on GaN and silicon carbide", "design": {"channel": "GaN", "host": "Ti", "guest": "Ta", "share": 0.3, "nitrogen": 0}, "what": "one periodic stack of amorphous Ti₀.₇Ta₀.₃O₂.₁₅ and GaN(0001), with two interfaces", "formula": "Ga120Ta10Ti24H18N120O82", "method": "Quenched from the melt with the learned potential PET-MAD, and partly relaxed in r²SCAN with the channel's inner planes held. The barriers use this stack's line-up, HSE06 edges for the channel, and dielectric-dependent PBE0 edges for the vibrating glass. The channel is two mirrored halves, whose backs are capped with hydrogen and face each other across a gap.", "check_against_measurements": {"summary": "Barriers for holes were compared with 18 photoemission values from three groups, mostly of simple oxides on GaN. A change of insulator within one group's values was 0.63 eV off, against 1.03 eV for predicting no change, but among the metal oxides alone it was hardly better than predicting no change. Barriers for electrons failed the same check (1.6 eV off, no better than no change), and oxynitrides, the interface's own dipole and the other properties are unchecked.", "properties": {"barrier for holes": {"bar": "missed, with an error in a change of 0.63 eV, where 0.5 was allowed and predicting no change gives 1.03", "least_change_taken_as_resolved": "0.65 eV"}}, "failed": {"barrier for electrons": "an error in a change of 1.63 eV, against a bar of 0.50 and 1.60 for predicting no change"}}, "known_limit": "Against 12 measured cases on GaN and SiC, ten of this method's conduction edges were within about 0.8 eV, as often high as low. MgO's was about 3 eV too low, and that of an oxide of Al and Ti 1.5 eV too high. So a change in the barrier for electrons between insulators was no better than predicting none.", "caveats": ["By our own rule, a cell is partly crystallised if its cations' strongest Bragg peak is over half a perfect crystal's. Glassy ones have 0.15 to 0.4 of it, and some lie between.", "The hybrid's gaps of these glasses can miss those of real films by about 2 eV either way. Silica's is 9.9 eV against a measured 8.9 (Afanas'ev and Stesmans, 2000), and MgO's barriers on GaN are 2.3 eV for holes and 0.1 for electrons, against a measured 1.2 and 2.8 (Supardan and colleagues, 2019)."], "against_photoemission": "This very pair wasn't compared. In the check's TiO₂ on GaN, the insulator's conduction edge over the channel's valence edge is 0.53 eV above one group's measured value, and the barrier for holes is 0.34 eV above one group's measured value. This design may miss by another amount.", "quench_ps": 14.1, "partly_crystallised": false, "strongest_bragg_peak_of_the_cations": 0.279, "barriers_ev": {"electrons": 0.848, "holes": 0.875}, "r2scan_gap_at_one_k_point_ev": 2.271, "largest_force_left_ev_angstrom": 0.115, "structure_from_learned_potential": {"lattice_angstrom": [[9.567, 5.524, 0.0], [-9.567, 5.524, 0.0], [0.0, 0.0, 45.651]], "sites_fractional": [["Ga", 0.0074, 0.5075, 0.6142], ["Ga", 0.1697, 0.8371, 0.6132], ["Ga", 0.0051, 0.0007, 0.615], ["Ga", 0.1622, 0.3327, 0.6137], ["Ga", 0.3336, 0.6736, 0.6107], ["Ga", 0.3354, 0.1712, 0.616], ["Ga", 0.4955, 0.5085, 0.6166], ["Ga", 0.6701, 0.8431, 0.6137], ["Ga", 0.5007, 0.0055, 0.6152], ["Ga", 0.6665, 0.337, 0.6153], ["Ga", 0.8349, 0.6676, 0.6154], ["Ga", 0.8372, 0.1774, 0.6163], ["N", 0.1674, 0.6717, 0.5983], ["N", 0.3346, 0.0056, 0.6004], ["N", 0.1689, 0.1687, 0.6009], ["N", 0.3306, 0.502, 0.6003], ["N", 0.5041, 0.842, 0.5993], ["N", 0.5007, 0.3433, 0.6019], ["N", 0.6677, 0.6704, 0.6026], ["N", 0.8399, 0.0092, 0.6023], ["N", 0.669, 0.1719, 0.601], ["N", 0.8353, 0.5021, 0.6018], ["N", 0.9982, 0.8311, 0.5999], ["N", 0.0013, 0.3387, 0.5997], ["Ga", 0.166, 0.667, 0.5566], ["Ga", 0.3338, 0.0009, 0.5579], ["Ga", 0.1674, 0.1666, 0.5581], ["Ga", 0.3331, 0.4995, 0.5575], ["Ga", 0.5009, 0.8355, 0.5571], ["Ga", 0.4999, 0.3346, 0.5586], ["Ga", 0.6667, 0.6665, 0.5584], ["Ga", 0.835, 0.0022, 0.5585], ["Ga", 0.6672, 0.1673, 0.5583], ["Ga", 0.8336, 0.5001, 0.5583], ["Ga", 0.9996, 0.8327, 0.5576], ["Ga", 0.9999, 0.3338, 0.5576], ["N", 0.0, 0.5, 0.5437], ["N", 0.1667, 0.8333, 0.5437], ["N", 0.0, 0.0, 0.5437], ["N", 0.1667, 0.3333, 0.5437], ["N", 0.3333, 0.6667, 0.5437], ["N", 0.3333, 0.1667, 0.5437], ["N", 0.5, 0.5, 0.5437], ["N", 0.6667, 0.8333, 0.5437], ["N", 0.5, 0.0, 0.5437], ["N", 0.6667, 0.3333, 0.5437], ["N", 0.8333, 0.6667, 0.5437], ["N", 0.8333, 0.1667, 0.5437], ["Ga", 0.0, 0.5, 0.5008], ["Ga", 0.1667, 0.8333, 0.5008], ["Ga", 0.0, 0.0, 0.5008], ["Ga", 0.1667, 0.3333, 0.5008], ["Ga", 0.3333, 0.6667, 0.5008], ["Ga", 0.3333, 0.1667, 0.5008], ["Ga", 0.5, 0.5, 0.5008], ["Ga", 0.6667, 0.8333, 0.5008], ["Ga", 0.5, 0.0, 0.5008], ["Ga", 0.6667, 0.3333, 0.5008], ["Ga", 0.8333, 0.6667, 0.5008], ["Ga", 0.8333, 0.1667, 0.5008], ["N", 0.1667, 0.6667, 0.4868], ["N", 0.3333, 1.0, 0.4868], ["N", 0.1667, 0.1667, 0.4868], ["N", 0.3333, 0.5, 0.4868], ["N", 0.5, 0.8333, 0.4868], ["N", 0.5, 0.3333, 0.4868], ["N", 0.6667, 0.6667, 0.4868], ["N", 0.8333, 1.0, 0.4868], ["N", 0.6667, 0.1667, 0.4868], ["N", 0.8333, 0.5, 0.4868], ["N", 0.0, 0.8333, 0.4868], ["N", 1.0, 0.3333, 0.4868], ["Ga", 0.1667, 0.6667, 0.4439], ["Ga", 0.3333, 1.0, 0.4439], ["Ga", 0.1667, 0.1667, 0.4439], ["Ga", 0.3333, 0.5, 0.4439], ["Ga", 0.5, 0.8333, 0.4439], ["Ga", 0.5, 0.3333, 0.4439], ["Ga", 0.6667, 0.6667, 0.4439], ["Ga", 0.8333, 1.0, 0.4439], ["Ga", 0.6667, 0.1667, 0.4439], ["Ga", 0.8333, 0.5, 0.4439], ["Ga", 0.0, 0.8333, 0.4439], ["Ga", 1.0, 0.3333, 0.4439], ["N", 0.0, 0.5, 0.4299], ["N", 0.1667, 0.8333, 0.4299], ["N", 0.0, 0.0, 0.4299], ["N", 0.1667, 0.3333, 0.4299], ["N", 0.3333, 0.6667, 0.4299], ["N", 0.3333, 0.1667, 0.4299], ["N", 0.5, 0.5, 0.4299], ["N", 0.6667, 0.8333, 0.4299], ["N", 0.5, 0.0, 0.4299], ["N", 0.6667, 0.3333, 0.4299], ["N", 0.8333, 0.6667, 0.4299], ["N", 0.8333, 0.1667, 0.4299], ["Ga", 0.0, 0.5, 0.387], ["Ga", 0.1667, 0.8333, 0.387], ["Ga", 0.0, 0.0, 0.387], ["Ga", 0.1667, 0.3333, 0.387], ["Ga", 0.3333, 0.6667, 0.387], ["Ga", 0.3333, 0.1667, 0.387], ["Ga", 0.5, 0.5, 0.387], ["Ga", 0.6667, 0.8333, 0.387], ["Ga", 0.5, 0.0, 0.387], ["Ga", 0.6667, 0.3333, 0.387], ["Ga", 0.8333, 0.6667, 0.387], ["Ga", 0.8333, 0.1667, 0.387], ["N", 0.1667, 0.6667, 0.373], ["N", 0.3333, 1.0, 0.373], ["N", 0.1667, 0.1667, 0.373], ["N", 0.3333, 0.5, 0.373], ["N", 0.5, 0.8333, 0.373], ["N", 0.5, 0.3333, 0.373], ["N", 0.6667, 0.6667, 0.373], ["N", 0.8333, 1.0, 0.373], ["N", 0.6667, 0.1667, 0.373], ["N", 0.8333, 0.5, 0.373], ["N", 0.0, 0.8333, 0.373], ["N", 1.0, 0.3333, 0.373], ["H", 0.3333, 1.0, 0.3507], ["H", 0.1667, 0.1667, 0.3507], ["H", 0.3333, 0.5, 0.3507], ["H", 0.5, 0.8333, 0.3507], ["H", 0.6667, 0.6667, 0.3507], ["H", 0.6667, 0.1667, 0.3507], ["H", 0.8333, 0.5, 0.3507], ["H", 0.0, 0.8333, 0.3507], ["H", 1.0, 0.3333, 0.3507], ["Ga", 0.9956, 0.4956, 0.001], ["Ga", 0.1618, 0.8297, 0.9986], ["Ga", 0.0014, 0.0017, 0.9989], ["Ga", 0.1654, 0.3299, 0.9989], ["Ga", 0.3365, 0.6654, 0.001], ["Ga", 0.3331, 0.1643, 0.0009], ["Ga", 0.4998, 0.4998, 0.0003], ["Ga", 0.6669, 0.8338, 0.9997], ["Ga", 0.5012, 0.9981, 0.0007], ["Ga", 0.6674, 0.3319, 0.0014], ["Ga", 0.831, 0.6622, 0.9993], ["Ga", 0.833, 0.1647, 0.0008], ["N", 0.1665, 0.665, 0.0126], ["N", 0.3311, 0.9941, 0.0135], ["N", 0.168, 0.1661, 0.0143], ["N", 0.331, 0.4952, 0.014], ["N", 0.5012, 0.8333, 0.0149], ["N", 0.499, 0.3324, 0.014], ["N", 0.6669, 0.6674, 0.0138], ["N", 0.8343, 0.9986, 0.0138], ["N", 0.6668, 0.165, 0.0149], ["N", 0.8317, 0.4985, 0.0155], ["N", 0.9973, 0.832, 0.0132], ["N", 0.0001, 0.3312, 0.014], ["Ga", 0.1668, 0.6669, 0.0563], ["Ga", 0.3329, 0.9987, 0.0566], ["Ga", 0.1666, 0.1667, 0.0567], ["Ga", 0.3328, 0.4987, 0.0567], ["Ga", 0.5007, 0.8336, 0.0571], ["Ga", 0.4999, 0.3334, 0.0568], ["Ga", 0.6672, 0.6671, 0.0565], ["Ga", 0.8337, 0.9996, 0.0566], ["Ga", 0.667, 0.1665, 0.0572], ["Ga", 0.8331, 0.5002, 0.0574], ["Ga", 0.9995, 0.8333, 0.0562], ["Ga", 0.0004, 0.333, 0.0568], ["N", 0.0, 0.5, 0.0709], ["N", 0.1667, 0.8333, 0.0709], ["N", 0.0, 0.0, 0.0709], ["N", 0.1667, 0.3333, 0.0709], ["N", 0.3333, 0.6667, 0.0709], ["N", 0.3333, 0.1667, 0.0709], ["N", 0.5, 0.5, 0.0709], ["N", 0.6667, 0.8333, 0.0709], ["N", 0.5, 0.0, 0.0709], ["N", 0.6667, 0.3333, 0.0709], ["N", 0.8333, 0.6667, 0.0709], ["N", 0.8333, 0.1667, 0.0709], ["Ga", 0.0, 0.5, 0.1138], ["Ga", 0.1667, 0.8333, 0.1138], ["Ga", 0.0, 0.0, 0.1138], ["Ga", 0.1667, 0.3333, 0.1138], ["Ga", 0.3333, 0.6667, 0.1138], ["Ga", 0.3333, 0.1667, 0.1138], ["Ga", 0.5, 0.5, 0.1138], ["Ga", 0.6667, 0.8333, 0.1138], ["Ga", 0.5, 0.0, 0.1138], ["Ga", 0.6667, 0.3333, 0.1138], ["Ga", 0.8333, 0.6667, 0.1138], ["Ga", 0.8333, 0.1667, 0.1138], ["N", 0.1667, 0.6667, 0.1278], ["N", 0.3333, 1.0, 0.1278], ["N", 0.1667, 0.1667, 0.1278], ["N", 0.3333, 0.5, 0.1278], ["N", 0.5, 0.8333, 0.1278], ["N", 0.5, 0.3333, 0.1278], ["N", 0.6667, 0.6667, 0.1278], ["N", 0.8333, 1.0, 0.1278], ["N", 0.6667, 0.1667, 0.1278], ["N", 0.8333, 0.5, 0.1278], ["N", 0.0, 0.8333, 0.1278], ["N", 1.0, 0.3333, 0.1278], ["Ga", 0.1667, 0.6667, 0.1707], ["Ga", 0.3333, 1.0, 0.1707], ["Ga", 0.1667, 0.1667, 0.1707], ["Ga", 0.3333, 0.5, 0.1707], ["Ga", 0.5, 0.8333, 0.1707], ["Ga", 0.5, 0.3333, 0.1707], ["Ga", 0.6667, 0.6667, 0.1707], ["Ga", 0.8333, 1.0, 0.1707], ["Ga", 0.6667, 0.1667, 0.1707], ["Ga", 0.8333, 0.5, 0.1707], ["Ga", 0.0, 0.8333, 0.1707], ["Ga", 1.0, 0.3333, 0.1707], ["N", 0.0, 0.5, 0.1847], ["N", 0.1667, 0.8333, 0.1847], ["N", 0.0, 0.0, 0.1847], ["N", 0.1667, 0.3333, 0.1847], ["N", 0.3333, 0.6667, 0.1847], ["N", 0.3333, 0.1667, 0.1847], ["N", 0.5, 0.5, 0.1847], ["N", 0.6667, 0.8333, 0.1847], ["N", 0.5, 0.0, 0.1847], ["N", 0.6667, 0.3333, 0.1847], ["N", 0.8333, 0.6667, 0.1847], ["N", 0.8333, 0.1667, 0.1847], ["Ga", 0.0, 0.5, 0.2276], ["Ga", 0.1667, 0.8333, 0.2276], ["Ga", 0.0, 0.0, 0.2276], ["Ga", 0.1667, 0.3333, 0.2276], ["Ga", 0.3333, 0.6667, 0.2276], ["Ga", 0.3333, 0.1667, 0.2276], ["Ga", 0.5, 0.5, 0.2276], ["Ga", 0.6667, 0.8333, 0.2276], ["Ga", 0.5, 0.0, 0.2276], ["Ga", 0.6667, 0.3333, 0.2276], ["Ga", 0.8333, 0.6667, 0.2276], ["Ga", 0.8333, 0.1667, 0.2276], ["N", 0.1667, 0.6667, 0.2416], ["N", 0.3333, 1.0, 0.2416], ["N", 0.1667, 0.1667, 0.2416], ["N", 0.3333, 0.5, 0.2416], ["N", 0.5, 0.8333, 0.2416], ["N", 0.5, 0.3333, 0.2416], ["N", 0.6667, 0.6667, 0.2416], ["N", 0.8333, 1.0, 0.2416], ["N", 0.6667, 0.1667, 0.2416], ["N", 0.8333, 0.5, 0.2416], ["N", 0.0, 0.8333, 0.2416], ["N", 1.0, 0.3333, 0.2416], ["H", 0.3333, 1.0, 0.2639], ["H", 0.1667, 0.1667, 0.2639], ["H", 0.3333, 0.5, 0.2639], ["H", 0.5, 0.8333, 0.2639], ["H", 0.6667, 0.6667, 0.2639], ["H", 0.6667, 0.1667, 0.2639], ["H", 0.8333, 0.5, 0.2639], ["H", 0.0, 0.8333, 0.2639], ["H", 1.0, 0.3333, 0.2639], ["O", 0.5268, 0.327, 0.9173], ["O", 0.3545, 0.5698, 0.9094], ["Ti", 0.1987, 0.686, 0.679], ["Ti", 0.8323, 0.3361, 0.9355], ["Ti", 0.528, 0.8198, 0.8689], ["O", 0.1376, 0.2908, 0.8112], ["O", 0.6675, 0.166, 0.9181], ["O", 0.6512, 0.8491, 0.6539], ["O", 0.3632, 0.3724, 0.8529], ["O", 0.3441, 0.7078, 0.6501], ["O", 0.8291, 0.1565, 0.9597], ["O", 0.0814, 0.4669, 0.781], ["O", 0.9501, 0.2889, 0.7181], ["O", 0.3267, 0.3401, 0.7062], ["O", 0.6307, 0.8607, 0.7545], ["Ti", 0.1624, 0.4854, 0.901], ["O", 0.3637, 0.1849, 0.6559], ["O", 0.5609, 0.3726, 0.8153], ["Ti", 0.5258, 0.5139, 0.8348], ["O", 0.1238, 0.0755, 0.9109], ["O", 0.3848, 0.784, 0.7007], ["O", 0.9479, 0.6794, 0.78], ["O", 0.7967, 0.0093, 0.7142], ["Ti", 0.1944, 0.0023, 0.9362], ["Ti", 0.743, 0.485, 0.6882], ["O", 0.4593, 0.546, 0.6576], ["O", 0.8654, 0.4372, 0.6948], ["O", 0.0276, 0.6231, 0.8262], ["O", 0.193, 0.5103, 0.6938], ["Ti", 0.8329, 0.0262, 0.8696], ["Ta", 0.0039, 0.8155, 0.6775], ["O", 0.8536, 0.0632, 0.9098], ["O", 0.3891, 0.8429, 0.8512], ["Ta", 0.9891, 0.0953, 0.8039], ["O", 0.553, 0.843, 0.9106], ["O", 0.5766, 0.3548, 0.7059], ["Ti", 0.6777, 0.8109, 0.7922], ["O", 0.0288, 0.0304, 0.9592], ["Ti", 0.6694, 0.0105, 0.9377], ["O", 0.3863, 0.5185, 0.8076], ["Ti", 0.7589, 0.8387, 0.7238], ["O", 0.3831, 0.6674, 0.9627], ["Ta", 0.6296, 0.276, 0.7957], ["O", 0.345, 0.024, 0.9154], ["O", 0.953, 0.7957, 0.8447], ["O", 0.5149, 0.8113, 0.8041], ["Ti", 0.4505, 0.7731, 0.7383], ["O", 0.1653, 0.8164, 0.6533], ["Ti", 0.5012, 0.735, 0.673], ["O", 0.0516, 0.5306, 0.654], ["Ti", 0.5009, 0.1682, 0.933], ["O", 0.5057, 0.0404, 0.6546], ["O", 0.6846, 0.1665, 0.7637], ["Ti", 0.0462, 0.8, 0.81], ["O", 0.9305, 0.872, 0.7073], ["O", 0.5561, 0.4935, 0.7527], ["O", 0.8057, 0.9535, 0.8163], ["O", 0.3826, 0.1049, 0.7139], ["Ta", 0.9457, 0.5025, 0.7958], ["O", 0.1583, 0.3001, 0.8968], ["O", 0.6677, 0.0031, 0.8601], ["O", 0.0274, 0.9611, 0.6529], ["Ti", 0.8157, 0.1494, 0.7378], ["Ti", 0.5076, 0.0865, 0.7405], ["O", 0.526, 0.5233, 0.9597], ["Ta", 0.041, 0.1772, 0.9297], ["O", 0.4206, 0.9089, 0.7583], ["O", 0.6206, 0.1222, 0.7095], ["O", 0.5733, 0.7199, 0.7092], ["O", 0.0006, 0.1353, 0.8496], ["Ti", 0.2872, 0.4242, 0.6789], ["O", 0.1471, 0.3105, 0.9588], ["Ti", 0.4335, 0.3286, 0.7371], ["O", 0.4862, 0.2218, 0.7636], ["Ti", 0.7475, 0.6, 0.7589], ["O", 0.1166, 0.6159, 0.9142], ["O", 0.147, 0.3157, 0.6544], ["O", 0.0933, 0.7322, 0.7018], ["O", 0.8108, 0.3376, 0.8153], ["O", 0.7769, 0.6124, 0.72], ["Ta", 0.5059, 0.6681, 0.9348], ["O", 0.5208, 0.6687, 0.8551], ["O", 0.6607, 0.8475, 0.9588], ["O", 0.5316, 0.0137, 0.9603], ["Ta", 0.4142, 0.9017, 0.812], ["O", 0.9567, 0.7437, 0.906], ["Ta", 0.8272, 0.7118, 0.8752], ["O", 0.6862, 0.5497, 0.859], ["O", 0.3369, 0.609, 0.7545], ["O", 0.6612, 0.3213, 0.9611], ["O", 0.6583, 0.6482, 0.804], ["O", 0.8006, 0.7941, 0.7613], ["Ti", 0.1837, 0.3228, 0.8549], ["O", 0.3362, 0.1388, 0.9607], ["O", 0.2313, 0.8606, 0.8042], ["O", 0.8643, 0.2341, 0.6552], ["Ti", 0.9937, 0.648, 0.9346], ["O", 0.9808, 0.3347, 0.9177], ["O", 0.126, 0.8204, 0.9572], ["Ti", 0.6616, 0.4949, 0.935], ["O", 0.7711, 0.8443, 0.8755], ["O", 0.8167, 0.4749, 0.9166], ["Ta", 0.2525, 0.4447, 0.7802], ["O", 0.0642, 0.9816, 0.7989], ["O", 0.6524, 0.3459, 0.6558], ["Ta", 0.4992, 0.1742, 0.679], ["O", 0.8454, 0.6582, 0.6586], ["O", 0.655, 0.6322, 0.9136], ["O", 0.2804, 0.3154, 0.7605], ["O", 0.1632, 0.4749, 0.8614], ["O", 0.9615, 0.483, 0.9614], ["O", 0.7671, 0.4435, 0.7712], ["Ti", 0.9786, 0.3654, 0.6799], ["O", 0.5255, 0.0935, 0.8146], ["O", 0.8219, 0.6269, 0.9597], ["O", 0.9245, 0.1305, 0.769]]}, "structure_after_r2scan": {"lattice_angstrom": [[9.567, 5.524, 0.0], [-9.567, 5.524, 0.0], [0.0, 0.0, 45.651]], "sites_fractional": [["Ga", 0.0062, 0.5054, 0.6145], ["Ga", 0.1691, 0.8353, 0.6132], ["Ga", 0.0055, 0.0001, 0.6152], ["Ga", 0.164, 0.3314, 0.6127], ["Ga", 0.3332, 0.6718, 0.6102], ["Ga", 0.3339, 0.1689, 0.6158], ["Ga", 0.4945, 0.5055, 0.6166], ["Ga", 0.669, 0.8417, 0.6138], ["Ga", 0.5004, 0.0051, 0.6149], ["Ga", 0.6662, 0.3364, 0.6155], ["Ga", 0.8344, 0.6667, 0.6157], ["Ga", 0.8376, 0.1773, 0.617], ["N", 0.1664, 0.6697, 0.5984], ["N", 0.3336, 0.0038, 0.6002], ["N", 0.1682, 0.166, 0.6003], ["N", 0.3316, 0.5011, 0.5998], ["N", 0.5035, 0.8412, 0.5993], ["N", 0.5001, 0.3411, 0.6018], ["N", 0.667, 0.669, 0.6027], ["N", 0.8397, 0.0085, 0.6026], ["N", 0.6697, 0.1719, 0.6011], ["N", 0.8348, 0.5017, 0.6018], ["N", 0.9976, 0.83, 0.6], ["N", 0.0015, 0.3377, 0.5999], ["Ga", 0.1658, 0.6668, 0.5567], ["Ga", 0.3336, 0.0008, 0.5579], ["Ga", 0.1672, 0.1659, 0.5578], ["Ga", 0.3334, 0.4994, 0.5573], ["Ga", 0.5009, 0.8356, 0.5572], ["Ga", 0.4998, 0.3344, 0.5587], ["Ga", 0.6666, 0.6663, 0.5586], ["Ga", 0.8351, 0.0024, 0.5588], ["Ga", 0.6675, 0.1675, 0.5584], ["Ga", 0.8335, 0.5001, 0.5585], ["Ga", 0.9994, 0.8325, 0.5578], ["Ga", 0.9997, 0.3338, 0.5577], ["N", 0.0, 0.5, 0.5437], ["N", 0.1667, 0.8333, 0.5437], ["N", 0.0, 0.0, 0.5437], ["N", 0.1667, 0.3333, 0.5437], ["N", 0.3333, 0.6667, 0.5437], ["N", 0.3333, 0.1667, 0.5437], ["N", 0.5, 0.5, 0.5437], ["N", 0.6667, 0.8333, 0.5437], ["N", 0.5, 0.0, 0.5437], ["N", 0.6667, 0.3333, 0.5437], ["N", 0.8333, 0.6667, 0.5437], ["N", 0.8333, 0.1667, 0.5437], ["Ga", 0.0, 0.5, 0.5008], ["Ga", 0.1667, 0.8333, 0.5008], ["Ga", 0.0, 0.0, 0.5008], ["Ga", 0.1667, 0.3333, 0.5008], ["Ga", 0.3333, 0.6667, 0.5008], ["Ga", 0.3333, 0.1667, 0.5008], ["Ga", 0.5, 0.5, 0.5008], ["Ga", 0.6667, 0.8333, 0.5008], ["Ga", 0.5, 0.0, 0.5008], ["Ga", 0.6667, 0.3333, 0.5008], ["Ga", 0.8333, 0.6667, 0.5008], ["Ga", 0.8333, 0.1667, 0.5008], ["N", 0.1667, 0.6667, 0.4868], ["N", 0.3333, 1.0, 0.4868], ["N", 0.1667, 0.1667, 0.4868], ["N", 0.3333, 0.5, 0.4868], ["N", 0.5, 0.8333, 0.4868], ["N", 0.5, 0.3333, 0.4868], ["N", 0.6667, 0.6667, 0.4868], ["N", 0.8333, 1.0, 0.4868], ["N", 0.6667, 0.1667, 0.4868], ["N", 0.8333, 0.5, 0.4868], ["N", 0.0, 0.8333, 0.4868], ["N", 1.0, 0.3333, 0.4868], ["Ga", 0.1667, 0.6667, 0.4439], ["Ga", 0.3333, 1.0, 0.4439], ["Ga", 0.1667, 0.1667, 0.4439], ["Ga", 0.3333, 0.5, 0.4439], ["Ga", 0.5, 0.8333, 0.4439], ["Ga", 0.5, 0.3333, 0.4439], ["Ga", 0.6667, 0.6667, 0.4439], ["Ga", 0.8333, 1.0, 0.4439], ["Ga", 0.6667, 0.1667, 0.4439], ["Ga", 0.8333, 0.5, 0.4439], ["Ga", 0.0, 0.8333, 0.4439], ["Ga", 1.0, 0.3333, 0.4439], ["N", 0.0, 0.5, 0.4299], ["N", 0.1667, 0.8333, 0.4299], ["N", 0.0, 0.0, 0.4299], ["N", 0.1667, 0.3333, 0.4299], ["N", 0.3333, 0.6667, 0.4299], ["N", 0.3333, 0.1667, 0.4299], ["N", 0.5, 0.5, 0.4299], ["N", 0.6667, 0.8333, 0.4299], ["N", 0.5, 0.0, 0.4299], ["N", 0.6667, 0.3333, 0.4299], ["N", 0.8333, 0.6667, 0.4299], ["N", 0.8333, 0.1667, 0.4299], ["Ga", 0.0, 0.5, 0.387], ["Ga", 0.1667, 0.8333, 0.387], ["Ga", 0.0, 0.0, 0.387], ["Ga", 0.1667, 0.3333, 0.387], ["Ga", 0.3333, 0.6667, 0.387], ["Ga", 0.3333, 0.1667, 0.387], ["Ga", 0.5, 0.5, 0.387], ["Ga", 0.6667, 0.8333, 0.387], ["Ga", 0.5, 0.0, 0.387], ["Ga", 0.6667, 0.3333, 0.387], ["Ga", 0.8333, 0.6667, 0.387], ["Ga", 0.8333, 0.1667, 0.387], ["N", 0.1667, 0.6667, 0.373], ["N", 0.3333, 1.0, 0.373], ["N", 0.1667, 0.1667, 0.373], ["N", 0.3333, 0.5, 0.373], ["N", 0.5, 0.8333, 0.373], ["N", 0.5, 0.3333, 0.373], ["N", 0.6667, 0.6667, 0.373], ["N", 0.8333, 1.0, 0.373], ["N", 0.6667, 0.1667, 0.373], ["N", 0.8333, 0.5, 0.373], ["N", 0.0, 0.8333, 0.373], ["N", 1.0, 0.3333, 0.373], ["H", 0.3333, 1.0, 0.3507], ["H", 0.1667, 0.1667, 0.3507], ["H", 0.3333, 0.5, 0.3507], ["H", 0.5, 0.8333, 0.3507], ["H", 0.6667, 0.6667, 0.3507], ["H", 0.6667, 0.1667, 0.3507], ["H", 0.8333, 0.5, 0.3507], ["H", 0.0, 0.8333, 0.3507], ["H", 1.0, 0.3333, 0.3507], ["Ga", 0.9946, 0.4941, 0.0011], ["Ga", 0.1619, 0.8292, 0.9985], ["Ga", 0.0003, 0.0003, 0.9989], ["Ga", 0.1641, 0.3282, 0.9987], ["Ga", 0.3354, 0.6631, 0.0008], ["Ga", 0.3323, 0.1628, 0.0007], ["Ga", 0.4996, 0.4978, 0.001], ["Ga", 0.667, 0.8323, 0.0012], ["Ga", 0.5015, 0.9972, 0.0002], ["Ga", 0.6674, 0.3308, 0.0014], ["Ga", 0.831, 0.661, 0.9994], ["Ga", 0.8334, 0.1637, 0.0003], ["N", 0.166, 0.6639, 0.0124], ["N", 0.3314, 0.9934, 0.0133], ["N", 0.1674, 0.1648, 0.0141], ["N", 0.3303, 0.4933, 0.014], ["N", 0.4997, 0.8315, 0.0148], ["N", 0.4986, 0.3302, 0.014], ["N", 0.6671, 0.6654, 0.0142], ["N", 0.8344, 0.9985, 0.014], ["N", 0.6674, 0.1638, 0.0146], ["N", 0.8314, 0.4973, 0.0156], ["N", 0.9974, 0.8313, 0.0131], ["N", 0.9996, 0.33, 0.014], ["Ga", 0.1667, 0.6668, 0.0563], ["Ga", 0.333, 0.9986, 0.0565], ["Ga", 0.1666, 0.1667, 0.0566], ["Ga", 0.3325, 0.4984, 0.0567], ["Ga", 0.5002, 0.8335, 0.0571], ["Ga", 0.4998, 0.333, 0.0569], ["Ga", 0.6674, 0.6668, 0.0569], ["Ga", 0.834, 0.0, 0.0568], ["Ga", 0.6671, 0.1663, 0.057], ["Ga", 0.833, 0.5, 0.0574], ["Ga", 0.9994, 0.8332, 0.0562], ["Ga", 0.0002, 0.3328, 0.0567], ["N", 0.0, 0.5, 0.0709], ["N", 0.1667, 0.8333, 0.0709], ["N", 0.0, 0.0, 0.0709], ["N", 0.1667, 0.3333, 0.0709], ["N", 0.3333, 0.6667, 0.0709], ["N", 0.3333, 0.1667, 0.0709], ["N", 0.5, 0.5, 0.0709], ["N", 0.6667, 0.8333, 0.0709], ["N", 0.5, 0.0, 0.0709], ["N", 0.6667, 0.3333, 0.0709], ["N", 0.8333, 0.6667, 0.0709], ["N", 0.8333, 0.1667, 0.0709], ["Ga", 0.0, 0.5, 0.1138], ["Ga", 0.1667, 0.8333, 0.1138], ["Ga", 0.0, 0.0, 0.1138], ["Ga", 0.1667, 0.3333, 0.1138], ["Ga", 0.3333, 0.6667, 0.1138], ["Ga", 0.3333, 0.1667, 0.1138], ["Ga", 0.5, 0.5, 0.1138], ["Ga", 0.6667, 0.8333, 0.1138], ["Ga", 0.5, 0.0, 0.1138], ["Ga", 0.6667, 0.3333, 0.1138], ["Ga", 0.8333, 0.6667, 0.1138], ["Ga", 0.8333, 0.1667, 0.1138], ["N", 0.1667, 0.6667, 0.1278], ["N", 0.3333, 1.0, 0.1278], ["N", 0.1667, 0.1667, 0.1278], ["N", 0.3333, 0.5, 0.1278], ["N", 0.5, 0.8333, 0.1278], ["N", 0.5, 0.3333, 0.1278], ["N", 0.6667, 0.6667, 0.1278], ["N", 0.8333, 1.0, 0.1278], ["N", 0.6667, 0.1667, 0.1278], ["N", 0.8333, 0.5, 0.1278], ["N", 0.0, 0.8333, 0.1278], ["N", 1.0, 0.3333, 0.1278], ["Ga", 0.1667, 0.6667, 0.1707], ["Ga", 0.3333, 1.0, 0.1707], ["Ga", 0.1667, 0.1667, 0.1707], ["Ga", 0.3333, 0.5, 0.1707], ["Ga", 0.5, 0.8333, 0.1707], ["Ga", 0.5, 0.3333, 0.1707], ["Ga", 0.6667, 0.6667, 0.1707], ["Ga", 0.8333, 1.0, 0.1707], ["Ga", 0.6667, 0.1667, 0.1707], ["Ga", 0.8333, 0.5, 0.1707], ["Ga", 0.0, 0.8333, 0.1707], ["Ga", 1.0, 0.3333, 0.1707], ["N", 0.0, 0.5, 0.1847], ["N", 0.1667, 0.8333, 0.1847], ["N", 0.0, 0.0, 0.1847], ["N", 0.1667, 0.3333, 0.1847], ["N", 0.3333, 0.6667, 0.1847], ["N", 0.3333, 0.1667, 0.1847], ["N", 0.5, 0.5, 0.1847], ["N", 0.6667, 0.8333, 0.1847], ["N", 0.5, 0.0, 0.1847], ["N", 0.6667, 0.3333, 0.1847], ["N", 0.8333, 0.6667, 0.1847], ["N", 0.8333, 0.1667, 0.1847], ["Ga", 0.0, 0.5, 0.2276], ["Ga", 0.1667, 0.8333, 0.2276], ["Ga", 0.0, 0.0, 0.2276], ["Ga", 0.1667, 0.3333, 0.2276], ["Ga", 0.3333, 0.6667, 0.2276], ["Ga", 0.3333, 0.1667, 0.2276], ["Ga", 0.5, 0.5, 0.2276], ["Ga", 0.6667, 0.8333, 0.2276], ["Ga", 0.5, 0.0, 0.2276], ["Ga", 0.6667, 0.3333, 0.2276], ["Ga", 0.8333, 0.6667, 0.2276], ["Ga", 0.8333, 0.1667, 0.2276], ["N", 0.1667, 0.6667, 0.2416], ["N", 0.3333, 1.0, 0.2416], ["N", 0.1667, 0.1667, 0.2416], ["N", 0.3333, 0.5, 0.2416], ["N", 0.5, 0.8333, 0.2416], ["N", 0.5, 0.3333, 0.2416], ["N", 0.6667, 0.6667, 0.2416], ["N", 0.8333, 1.0, 0.2416], ["N", 0.6667, 0.1667, 0.2416], ["N", 0.8333, 0.5, 0.2416], ["N", 0.0, 0.8333, 0.2416], ["N", 1.0, 0.3333, 0.2416], ["H", 0.3333, 1.0, 0.2639], ["H", 0.1667, 0.1667, 0.2639], ["H", 0.3333, 0.5, 0.2639], ["H", 0.5, 0.8333, 0.2639], ["H", 0.6667, 0.6667, 0.2639], ["H", 0.6667, 0.1667, 0.2639], ["H", 0.8333, 0.5, 0.2639], ["H", 0.0, 0.8333, 0.2639], ["H", 1.0, 0.3333, 0.2639], ["O", 0.5253, 0.3241, 0.9175], ["O", 0.3761, 0.6011, 0.9057], ["Ti", 0.1938, 0.6773, 0.6784], ["Ti", 0.8343, 0.3353, 0.9351], ["Ti", 0.4883, 0.7566, 0.8754], ["O", 0.1387, 0.2758, 0.8135], ["O", 0.6659, 0.1643, 0.9179], ["O", 0.6469, 0.8439, 0.6537], ["O", 0.3564, 0.3565, 0.8542], ["O", 0.338, 0.6935, 0.6497], ["O", 0.8337, 0.1548, 0.9589], ["O", 0.0809, 0.4483, 0.7811], ["O", 0.9494, 0.2783, 0.7188], ["O", 0.3168, 0.3324, 0.7065], ["O", 0.6169, 0.8282, 0.7572], ["Ti", 0.1701, 0.4857, 0.9013], ["O", 0.3585, 0.1825, 0.6556], ["O", 0.5594, 0.3573, 0.8161], ["Ti", 0.5221, 0.4898, 0.8345], ["O", 0.1169, 0.0727, 0.9108], ["O", 0.3771, 0.7607, 0.6995], ["O", 0.9838, 0.685, 0.7812], ["O", 0.7853, 0.9938, 0.7192], ["Ti", 0.1901, 0.0011, 0.9357], ["Ti", 0.7369, 0.4913, 0.6903], ["O", 0.4565, 0.5374, 0.6578], ["O", 0.8556, 0.4359, 0.698], ["O", 0.0457, 0.6131, 0.8272], ["O", 0.1738, 0.4943, 0.693], ["Ti", 0.8029, 0.0049, 0.8675], ["Ta", 0.0057, 0.8156, 0.6777], ["O", 0.8435, 0.0601, 0.9079], ["O", 0.3567, 0.7898, 0.8603], ["Ta", 0.9904, 0.0794, 0.8073], ["O", 0.5705, 0.8468, 0.9131], ["O", 0.5696, 0.3581, 0.7053], ["Ti", 0.6687, 0.7936, 0.7938], ["O", 0.0219, 0.0261, 0.9589], ["Ti", 0.6706, 0.0124, 0.9363], ["O", 0.3878, 0.4988, 0.8069], ["Ti", 0.7588, 0.821, 0.7261], ["O", 0.3761, 0.6566, 0.9621], ["Ta", 0.6324, 0.2622, 0.7962], ["O", 0.3415, 0.0235, 0.9151], ["O", 0.9522, 0.7714, 0.8448], ["O", 0.5051, 0.8068, 0.8056], ["Ti", 0.445, 0.754, 0.7375], ["O", 0.1638, 0.8122, 0.6531], ["Ti", 0.4987, 0.7243, 0.6727], ["O", 0.0405, 0.5259, 0.6543], ["Ti", 0.4965, 0.1645, 0.9334], ["O", 0.5028, 0.0423, 0.6538], ["O", 0.6881, 0.1565, 0.763], ["Ti", 0.0715, 0.7925, 0.8124], ["O", 0.9302, 0.8686, 0.708], ["O", 0.5418, 0.4711, 0.7533], ["O", 0.7991, 0.9402, 0.8178], ["O", 0.3821, 0.1192, 0.7153], ["Ta", 0.956, 0.4991, 0.796], ["O", 0.1635, 0.3036, 0.899], ["O", 0.6209, 0.9498, 0.8586], ["O", 0.0284, 0.9605, 0.6531], ["Ti", 0.8309, 0.1426, 0.7417], ["Ti", 0.5101, 0.0809, 0.7391], ["O", 0.5279, 0.5208, 0.9605], ["Ta", 0.0311, 0.1723, 0.9298], ["O", 0.4197, 0.8978, 0.7498], ["O", 0.6102, 0.1227, 0.7065], ["O", 0.5739, 0.7144, 0.709], ["O", 0.9829, 0.1257, 0.8514], ["Ti", 0.2787, 0.4167, 0.6785], ["O", 0.1406, 0.306, 0.9586], ["Ti", 0.4147, 0.2993, 0.7356], ["O", 0.4926, 0.2125, 0.7646], ["Ti", 0.7205, 0.5789, 0.7622], ["O", 0.1155, 0.6087, 0.9148], ["O", 0.1561, 0.3055, 0.6526], ["O", 0.0927, 0.7291, 0.7016], ["O", 0.8175, 0.3327, 0.8147], ["O", 0.7607, 0.6129, 0.7213], ["Ta", 0.5181, 0.6733, 0.9377], ["O", 0.523, 0.6506, 0.8531], ["O", 0.6607, 0.8399, 0.9605], ["O", 0.5306, 0.0126, 0.9598], ["Ta", 0.4373, 0.9011, 0.826], ["O", 0.9603, 0.7407, 0.9064], ["Ta", 0.8278, 0.6996, 0.8751], ["O", 0.6845, 0.5368, 0.8596], ["O", 0.3318, 0.5852, 0.7537], ["O", 0.6596, 0.3196, 0.9611], ["O", 0.6556, 0.6274, 0.8027], ["O", 0.8012, 0.7833, 0.764], ["Ti", 0.179, 0.311, 0.856], ["O", 0.3335, 0.1372, 0.9604], ["O", 0.2656, 0.8678, 0.8112], ["O", 0.8626, 0.2347, 0.6557], ["Ti", 0.9958, 0.6479, 0.9351], ["O", 0.9782, 0.3322, 0.9166], ["O", 0.127, 0.8197, 0.9572], ["Ti", 0.6621, 0.4899, 0.9352], ["O", 0.7798, 0.8382, 0.8753], ["O", 0.8155, 0.4731, 0.9164], ["Ta", 0.2514, 0.4265, 0.7797], ["O", 0.0713, 0.9711, 0.8037], ["O", 0.651, 0.3469, 0.656], ["Ta", 0.5004, 0.1788, 0.6781], ["O", 0.8446, 0.6599, 0.6593], ["O", 0.6553, 0.629, 0.9144], ["O", 0.2687, 0.2884, 0.7608], ["O", 0.1665, 0.4692, 0.8622], ["O", 0.9601, 0.4776, 0.9614], ["O", 0.7718, 0.4466, 0.7732], ["Ti", 0.9627, 0.3647, 0.6822], ["O", 0.5442, 0.0957, 0.8194], ["O", 0.8247, 0.6253, 0.9598], ["O", 0.9359, 0.1196, 0.7715]]}, "definitions": "The barrier for holes is the channel's valence edge less the insulator's, and that for electrons is the insulator's conduction edge less the channel's. By our own rule, the glass's valence edge passes over one filled level for every 20 anions, which in oxides usually puts it 0.2 to 0.7 eV under the highest, and with nitrogen can put it further. Its conduction edge passes over up to as many empty levels that are spread over fewer than ten atoms.", "run_times": ["r²SCAN and HSE06 on the channel's crystal (4 atoms): 11 s on 16 vCPUs (Intel Xeon).", "melt, quench and vibrations of the glass with PET-MAD, 6 runs (104 atoms): 1,724 to 2,009 s each on 4 vCPUs (AMD EPYC).", "r²SCAN relaxation of the glass in the DFT code, 6 runs (104 atoms): 278 to 1,046 s each on 16 vCPUs (AMD EPYC, Intel Xeon).", "levels of the glass in the DFT code, once with HSE06 and twice with dielectric-dependent PBE0, 6 runs (104 atoms): 408 to 972 s each on 16 vCPUs (AMD EPYC, Intel Xeon).", "melt and quench of the insulator on the channel with PET-MAD, 10 runs (284 atoms): 554 to 1,378 s each on 16 vCPUs (AMD EPYC, Intel Xeon).", "r²SCAN relaxation of the stack in the DFT code, 10 runs (374 atoms): 378 to 1,864 s each on 16 vCPUs (Intel Xeon)."]}